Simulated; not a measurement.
{"title": "On bare bixbyite In₂O₃(111), one In atom takes 2 Me₂amd", "sort": "removal by an acid", "process": "A model of a step in thermal atomic layer etching. Materials and reagents are varied systematically, so this pair needn't be a known or workable etch.", "surface": "bare bixbyite In₂O₃(111). The reacting atom is one of the top In atoms, chosen for its low coordination. It starts with 5 O as neighbours.", "notation": "Each energy is that of its equation's right side less the left, so it's negative where energy is released. What isn't in square brackets is a gas. Me₂amd is N,N'-dimethylacetamidinate.", "series": [{"series": "On oxides, a metal atom takes 2 Me₂amd", "what_changes": "the surface", "here": "bare bixbyite In₂O₃(111)"}, {"series": "On the (111) face of a bixbyite oxide, a metal atom takes 2 Me₂amd", "what_changes": "the compound", "here": "In₂O₃"}, {"series": "On bare bixbyite In₂O₃(111), one In atom takes 2 of an anionic ligand", "what_changes": "the ligand", "here": "Me₂amd"}, {"series": "On bare bixbyite In₂O₃(111), one In atom takes one Me₂amd after another", "what_changes": "their number", "here": 2}], "method": {"slab": "The slab was cut from the bulk crystal, with 3 trilayers, of which the lowest is held. Its back is bare and relaxed. For this record DFT relaxed all but the 40 held atoms of the slab's 120 (In₄₈O₇₂), in a periodic cell of 14.32 by 14.32 Å at 120° (1.78 nm²) that is 27.5 Å high.", "dft": "Plane-wave PAW DFT in our DFT code, with a cutoff of 570 eV (around which the plane waves fade out), the Γ point alone, Gaussian smearing of 0.02 eV and a dipole correction. Each gas is one molecule in a box, at the same cutoff. Structures were converged on r²SCAN+rVV10's own forces, to 0.03 eV/Å unless a doubt says otherwise, by our optimiser, in which a learned potential only chooses the next point. Each energy is then a single point with a search for lower electronic states, magnetic ones included. The values in HSE06-D3(BJ), rev-vdW-DF2, RPBE and ωB97M-V are such single points on r²SCAN+rVV10's structures, and not those methods' own minima or saddles. RPBE has no dispersion term, so can put a state that dispersion binds, as it does a large adsorbed molecule, far too high.", "search": "Each changed surface was searched with the potential PET-MAD-S 1.6, learned from r²SCAN without spin, with D3(BJ) added, in 432 to 624 relaxations from random starts, short hot dynamics, ligands placed anew, hops of anions and hops of protons. Only forms in which every ligand is whole and bonded to the reacting atom, and no other metal atom has moved by over 1.6 Å, were counted. Those counts include a deeper search, from new starts and with more moves of anions, for the surface with 1 Me₂amd on its In atom and 1 H on its O atoms and the surface with 2 Me₂amd on its In atom and 2 H on its O atoms. For the surface with 2 Me₂amd on its In atom and 2 H on its O atoms, DFT also relaxed a form that was found from another start. Molecules' shapes and spins were searched with the learned potential OrbMol-v2. DFT relaxed the lowest one or few of each, and its own lowest is given. A lower form may exist."}, "known_errors": ["This sort missed our check against whether acetylacetone etches oxide powders continuously, a little or not at all, which tests only an order. Over 9 cases, the energy of an atom's whole removal from one flat face in r²SCAN+rVV10 put 7 of 20 like pairs (35%) in the measured order, where the mark was 75% and chance gives 50%. So these energies alone don't tell which oxides an acid etches. No other acid was tested. Split afterwards, 4 of 6 pairs of one valence were right, but only 3 of the other 14. The likely reason is that these energies lack the entropy of the gas that is used up, and so favour a metal that takes more ligands.", "A search with twice the effort and another seed led DFT to a form of one of the changed surfaces over 0.1 eV lower in 11 of 46 repeated cases (by up to 1.33 eV). Those repeats were made without any deeper search. On halides, slabs with 1.5 to 2.1 times the atoms changed 12 cases' energies by 0.076 eV on average (2.1% of their mean size), and by at most 0.22. VASP, on the same structures and where it found the same total moments, changed 26 cases' energies by 0.035 eV on average (1.3% of their mean size), and by at most 0.18. A finer k-mesh changed 24 cases' energies by 0.007 eV on average (0.2% of their mean size), and by at most 0.08.", "With two or more ligands on the atom, one search alone can miss a far lower form. ", "Molecules and crystals passed our check of the changes between like cases, against measured or tabulated enthalpies, which include the vibrations that these energies lack. r²SCAN+rVV10's mean errors, with their shares of the enthalpies' mean size, were 0.17 eV (5%) for 19 sublimations of halides, 0.10 eV (9%) for 13 gaseous dimers and adducts, 0.31 eV (33%) for 9 gas reactions that each exchange two to four F for Cl (half of it from InF₃ alone) and 0.33 eV (35%) for 4 reactions that form gaseous acetylacetonates. In the first two groups its values mostly lie above the enthalpies. On r²SCAN+rVV10's structures the four shares were 4, 8, 50 and 52% in HSE06-D3(BJ); 11, 10, 39 and 46% in rev-vdW-DF2; 43, 42, 41 and 53% in RPBE; 4, 5, 35 and 24% in ωB97M-V.", "Energies are electronic ones, extrapolated to no smearing, with no zero-point, thermal or entropy terms and no spin–orbit coupling. They hold for this slab and coverage, and the slab's size wasn't varied for this case.", "These are differences between minima. No barrier was calculated, nor any decomposition of the ligands, and each gas is the one written molecule, though some would condense or form larger ones."], "values": [{"quantity": "energy to take up the last ligand from its acid", "definition": "[the surface with 1 Me₂amd on its In atom and 1 H on its O atoms] + H(Me₂amd) → [the surface with 2 Me₂amd on its In atom and 2 H on its O atoms]", "eV": {"r²SCAN+rVV10": -0.76, "HSE06-D3(BJ)": -0.69, "rev-vdW-DF2": -0.51, "RPBE": 0.78}, "agreement": "The 3 methods with dispersion agree on the sign, and span 0.25 eV, or 33% of r²SCAN+rVV10's value. RPBE, without dispersion, has the opposite sign to r²SCAN+rVV10."}], "notes": ["In the search for the surface with 1 Me₂amd on its In atom and 1 H on its O atoms, the learned potential met a form 0.21 eV below its own lowest, in which a ligand was no longer bonded to the reacting atom, and which DFT didn't calculate. That form was passed over, so the state may be metastable.", "In the search for the surface with 2 Me₂amd on its In atom and 2 H on its O atoms, the learned potential met a form 0.74 eV below the given one, in which a ligand was no longer bonded to the reacting atom, and which DFT didn't calculate. That form was passed over, so the state may be metastable."], "states": {"about": "All of these are r²SCAN+rVV10's, unless a key names another method. An atom's number is its place in the cell, and a bonded neighbour is any atom within about 1.3 times the sum of the covalent radii. A slab's gap and edges are those of the whole thin slab at its k-points, surface states and underside included, so they aren't the material's own. The dipole is the whole cell's, and is positive where its positive end is on top. Numbers differ from state to state. Positions are those of the reacting atom, its ligands and their bonded neighbours, or of the atoms around a vacancy, with the vacuum along +z.", "each": [{"state": "the starting surface", "formula": "In₄₈O₇₂", "bonded_neighbours_Å": {"In107": "O116 2.10, O78 2.13, O109 2.13, O110 2.15, O89 2.30"}, "bonds_that_tie_it_to_the_surface_Å": {"In107": [2.1, 2.13, 2.13, 2.15, 2.3]}, "bader_charges_e": {"In107": 1.91}, "gap_eV": {"r²SCAN+rVV10": 1.42, "HSE06-D3(BJ)": 2.39}, "band_edges_from_the_vacuum_eV": {"r²SCAN+rVV10": {"highest_filled": -6.51, "lowest_empty": -5.09}, "HSE06-D3(BJ)": {"highest_filled": -7.19, "lowest_empty": -4.8}}, "dipole_e_Å": 0.0, "positions_Å": "O78 5.51 3.12 10.99; O89 3.23 4.23 12.35; In107 5.17 3.21 13.09; O109 6.97 2.15 13.48; O110 5.53 5.29 13.48; O116 3.66 1.83 13.58"}, {"state": "the surface with 1 Me₂amd on its In atom and 1 H on its O atoms", "formula": "In₄₈C₄H₁₀N₂O₇₂", "other_starts_relaxed_by_dft_lie_higher_by_eV": [0.06, 0.06, 0.13, 0.15], "bonded_neighbours_Å": {"In107": "O116 2.10, O109 2.18, O110 2.19, O78 2.22, O89 2.32, N121 2.28", "H136": "O119 0.96"}, "bonds_that_tie_it_to_the_surface_Å": {"In107": [2.1, 2.18, 2.19, 2.22, 2.32]}, "ligands'_bonds_to_metal_atoms_Å": ["Me₂amd: N121–In107 2.28, N125–In105 2.23"], "rise_from_its_starting_place_Å": 0.13, "bader_charges_e": {"In107": 1.95, "N121": -1.27, "N125": -1.27, "sum over the ligands": -0.58}, "gap_eV": {"r²SCAN+rVV10": 0.67, "HSE06-D3(BJ)": 1.45}, "dipole_e_Å": 0.64}, {"state": "the surface with 2 Me₂amd on its In atom and 2 H on its O atoms", "formula": "In₄₈C₈H₂₀N₄O₇₂", "other_starts_relaxed_by_dft_lie_higher_by_eV": [0.52], "bonded_neighbours_Å": {"In107": "O116 2.07, O110 2.13, O109 2.25, O89 2.33, N127 2.27, N138 2.53", "H121": "O120 0.96", "H122": "O109 1.03"}, "bonds_that_tie_it_to_the_surface_Å": {"In107": [2.07, 2.13, 2.25, 2.33]}, "ligands'_bonds_to_metal_atoms_Å": ["Me₂amd: N123–In99 2.25, N127–In107 2.27", "Me₂amd: N138–In105 2.48, N138–In107 2.53, N142–In102 2.26"], "rise_from_its_starting_place_Å": 0.67, "bader_charges_e": {"In107": 1.94, "N123": -1.24, "N127": -1.25, "N138": -1.25, "N142": -1.29, "sum over the ligands": -1.19}, "gap_eV": {"r²SCAN+rVV10": 1.14, "HSE06-D3(BJ)": 1.93}, "band_edges_from_the_vacuum_eV": {"r²SCAN+rVV10": {"highest_filled": -5.02, "lowest_empty": -3.88}, "HSE06-D3(BJ)": {"highest_filled": -5.54, "lowest_empty": -3.61}}, "dipole_e_Å": 1.11, "positions_Å": "O89 3.30 4.15 12.37; In99 7.02 0.13 12.97; In102 3.58 6.19 13.06; In105 1.86 2.73 13.10; In107 4.96 3.29 13.76; O109 6.84 2.39 12.90; O110 5.51 5.34 13.63; O116 3.71 1.66 13.44; O120 1.65 -1.14 14.04; H121 1.68 -1.09 15.00; H122 6.45 2.67 11.99; N123 7.48 0.80 15.06; C124 8.44 -0.17 15.58; C125 7.00 1.73 15.92; C126 7.52 1.66 17.34; N127 6.14 2.69 15.60; C128 5.89 3.73 16.60; H129 9.30 0.29 16.08; H130 7.99 -0.89 16.28; H131 8.84 -0.76 14.75; H132 6.86 2.18 18.04; H133 7.61 0.63 17.67; H134 8.51 2.12 17.41; H135 6.82 4.14 17.02; H136 5.26 3.39 17.43; H137 5.37 4.56 16.12; N138 2.89 3.56 15.19; C139 2.77 2.40 16.09; C140 2.28 4.69 15.61; C141 1.28 4.61 16.73; N142 2.53 5.85 15.03; C143 1.94 7.05 15.60; H144 2.96 2.67 17.13; H145 1.78 1.93 16.03; H146 3.51 1.66 15.78; H147 0.53 5.40 16.65; H148 0.77 3.65 16.71; H149 1.77 4.71 17.70; H150 2.02 7.07 16.69; H151 0.88 7.18 15.33; H152 2.50 7.91 15.22"}, {"state": "H(Me₂amd)", "formula": "C₄H₁₀N₂", "other_starts_relaxed_by_dft_lie_higher_by_eV": [0.05], "bonded_neighbours_Å": {"H1": "N2 1.00"}, "bader_charges_e": {"H1": 0.39, "N6": -1.24}}]}, "run_times": ["r²SCAN+rVV10 relaxation in our DFT code, with the learned potential PET-MAD choosing the steps, 11 runs (120 to 152 atoms): 43 to 336 s each on 16 vCPUs (AMD EPYC, AMD EPYC 9755, Intel Xeon).", "r²SCAN+rVV10 single point in our DFT code, with a search for lower electronic states, 11 runs (120 to 152 atoms): 70 to 364 s each on 16 vCPUs (AMD EPYC, Intel Xeon, Intel Xeon 6975P-C).", "search for low forms with the learned potential PET-MAD and D3(BJ), 5 runs (122 to 152 atoms): 1,343 to 4,737 s each on 16 vCPUs (AMD EPYC).", "search for low forms with the learned potential PET-MAD and D3(BJ), 2 runs (120 to 122 atoms): 1,525 to 2,192 s each on 32 vCPUs (AMD EPYC).", "rev-vdW-DF2 single point in our DFT code, with a search for lower electronic states, 3 runs (120 to 152 atoms): 56 to 99 s each on 16 vCPUs (AMD EPYC, Intel Xeon).", "RPBE single point in our DFT code, with a search for lower electronic states, 3 runs (120 to 152 atoms): 35 to 88 s each on 16 vCPUs (AMD EPYC, Intel Xeon 6975P-C).", "HSE06-D3(BJ) single point in our DFT code, with a search for lower electronic states, 3 runs (120 to 152 atoms): 15 to 22 s each on one H100.", "ωB97M-V single point in our DFT code, with a search for lower electronic states (120 atoms): 31 s on one H200.", "search for a molecule's low forms with the learned potential OrbMol-v2 (16 atoms): 80 s on 8 vCPUs (AMD EPYC).", "r²SCAN+rVV10 relaxation of a molecule in our DFT code, with the learned potential OrbMol-v2 choosing the steps, 2 runs (16 atoms): 28 to 30 s each on 16 vCPUs (AMD EPYC).", "r²SCAN+rVV10 single point of a molecule in our DFT code, with a search for lower electronic states, 2 runs (16 atoms): 45 to 47 s each on 8 vCPUs (AMD EPYC).", "rev-vdW-DF2 single point of a molecule in our DFT code, with a search for lower electronic states (16 atoms): 47 s on 8 vCPUs (AMD EPYC).", "RPBE single point of a molecule in our DFT code, with a search for lower electronic states (16 atoms): 29 s on 8 vCPUs (AMD EPYC).", "HSE06-D3(BJ) single point of a molecule in our DFT code, with a search for lower electronic states (16 atoms): 27 s on 16 vCPUs (AMD EPYC).", "ωB97M-V single point of a molecule in our DFT code, with a search for lower electronic states (16 atoms): 129 s on 16 vCPUs (AMD EPYC)."]}